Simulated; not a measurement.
{"formula": "KTl3Zn2F8", "space_group": "P-3m1", "property": "band gap", "method": {"name": "HSE06, without phonons or spin–orbit coupling, but for the values that name the coupling", "program": "dft", "known_error": "In our tests on ten halides of Tl or Pb, HSE06 without spin–orbit coupling missed the measured gap by 0.3 eV on average, either way."}, "notes": ["The change that spin–orbit coupling makes to the gap is from HSE06 made self-consistent with it.", "In our tests on five halides of Tl or Pb, HSE06's gap with the coupling was 0.4 to 1.0 eV narrower than the measured one."], "structure": {"cell": {"a": 6.085, "c": 8.2}, "sites": [["K", "1a", 0, 0, 0], ["Tl", "1b", 0, 0, 0.5], ["Tl", "2d", "1/3", "2/3", 0.1672], ["Zn", "2d", "1/3", "2/3", 0.686], ["F", "2d", "1/3", "2/3", 0.4559], ["F", "6i", 0.1679, 0.8321, 0.7757]], "relaxed_in": "r²SCAN", "starting_structure": "a calculated one from the Alexandria database"}, "values": {"band_gap_eV": 5.2, "gap_type": "indirect", "valence_top_at": "M", "conduction_bottom_at": "L", "least_direct_gap_eV": 5.24, "least_direct_gap_at": "L", "band_gap_with_spin_orbit_eV": 5.05, "least_direct_gap_with_spin_orbit_eV": 5.09}, "ground_state": {"method": "r²SCAN", "program": "dft", "energy_above_hull_meV_per_atom": 94, "band_gap_eV": 4.35, "band_gap_with_spin_orbit_eV": 4.19, "magnetic_order": "none"}, "run_times": {"this_property": ["HSE06 single point with band energies, 2 runs (14 atoms, 18 k-points, bands at 2 k-points): 14 to 19 s each on 16 vCPUs (Intel Xeon).", "HSE06+SOC single point with band energies (14 atoms, 18 k-points, bands at 2 k-points): 2.3 min on 16 vCPUs (Intel Xeon).", "Together these used 45 vCPU-minutes."]}}